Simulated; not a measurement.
{"formula": "CdAl4As4Se", "space_group": "R3m", "property": "surface energy and band edges", "of": {"face": "(1 0 -1 1)", "terminations": ["Se, with Al at 0.17 Å beneath it as cut", "Al, with As at 0.17 Å and Cd at 0.71 Å beneath it as cut"]}, "method": {"name": "r²SCAN on a slab", "program": "dft"}, "notes": ["The cut breaks 7.3 Al–As (2.46 to 2.47 Å) and 2.9 Cd–Se (2.65 Å) bonds per nm², for the two new faces together.", "The slab's two sides differ, so its energy and stress are their means, and any pair of numbers is in the order of the terminations.", "The slab is bare and stoichiometric. A learned potential (PET-OMat) chose its cut.", "The remaining notes are on the crystal's structure and ground state.", "The gap in r²SCAN is typically 20 to 30% too narrow, by our tests."], "caution": "Some of these results are doubtful; see the notes after them.", "structure": {"cell": {"a": 4.05, "c": 50.354}, "sites": [["Cd", "3a", 0, 0, 0], ["Al", "3a", 0, 0, 0.1964], ["Al", "3a", 0, 0, 0.4], ["Al", "3a", 0, 0, 0.5944], ["Al", "3a", 0, 0, 0.7982], ["As", "3a", 0, 0, 0.0512], ["As", "3a", 0, 0, 0.2455], ["As", "3a", 0, 0, 0.4491], ["As", "3a", 0, 0, 0.8473], ["Se", "3a", 0, 0, 0.642]], "relaxed_in": "r²SCAN", "starting_structure": "a calculated one, made by putting other elements into a structure from the Materials Project or the Crystallography Open Database and relaxing it with the learned potential PET-OMat", "slab": {"atoms": 50, "thickness_A": 17.5, "surface_cell": {"a": 4.05, "b": 16.95, "gamma": 96.9}}}, "values": {"mean_surface_energy_J_per_m2": null, "ionisation_energy_eV": null, "electron_affinity_eV": null}, "ground_state": {"method": "r²SCAN", "program": "dft", "energy_above_hull_meV_per_atom": 11, "magnetic_order": "none"}, "notes_on_the_results": {"notes": ["As cut, the slab has an electric field inside, from a polar cut or from charge that passes between its sides, and it wasn't relaxed. Another termination of this face needn't have one. Such a field tilts a slab's levels, and makes its energy depend on its thickness. So its figures are unreliable, and none is given as a value."], "on_the_method": {"known_error": "None applies, since it gives no value."}}, "run_times": {"this_property": ["The learned potential PET-OMat, first guess at the structure, which DFT may not use (10 atoms): 8 s on 4 vCPUs (Intel Xeon).", "The learned potential PET-OMat, screening and relaxations of candidate slabs, 5 runs (at most 128 atoms): from 35 s (1 face) to 7.0 min (14 faces) on 16 vCPUs, summing to 11 min.", "r²SCAN relaxation in a fixed cell, 4 runs (cell with vacuum): from 28 s (60 atoms, 3 k-points, 4 steps) to 98 s (80 atoms, 6 k-points, 5 steps) on 16 vCPUs (AMD EPYC), summing to 3.9 min.", "r²SCAN single point, 23 runs: from 22 s (50 atoms, 4 k-points, cell with vacuum) to 12 min (100 atoms, 28 k-points, cell with vacuum) on 16 vCPUs, summing to 47 min.", "r²SCAN single point, 9 runs: from 15 s (10 atoms, 72 k-points) to 50 s (60 atoms, 2 k-points, cell with vacuum) on 4 vCPUs (AMD EPYC), summing to 4.1 min.", "r²SCAN single point with band energies, 2 runs (cell with vacuum): 2.6 min (90 atoms, 6 k-points, bands at 17 k-points) and 2.8 min (80 atoms, 7 k-points, bands at 15 k-points) on 16 vCPUs (AMD EPYC).", "r²SCAN single point with band energies, 2 runs (10 atoms, bands at 1 k-point): 7 s (49 k-points) and 7 s (25 k-points) on 4 vCPUs (AMD EPYC).", "HSE06 single point with band energies (10 atoms, 49 k-points, bands at 1 k-point): 20 s on 16 vCPUs (AMD EPYC).", "HSE06 single point, 2 runs (cell with vacuum): 1.9 min (60 atoms, 2 k-points) and 3.0 min (50 atoms, 4 k-points) on 16 vCPUs (AMD EPYC).", "Together these used 20 vCPU-hours.", "These runs were for 8 cuts of its faces together."]}}